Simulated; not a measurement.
{"formula": "SrAs2Se4", "space_group": "P1", "property": "effective masses", "method": {"name": "r²SCAN+rVV10 without spin–orbit coupling or phonons, as the bare bands' conductivity masses, averaged over each edge's carriers at 300 K", "program": "The DFT code and BoltzTraP2 26.3.1", "known_error": "In our tests against HSE06 with spin–orbit coupling, r²SCAN's mean masses were 8% off for the electrons of 12 semiconductors and 13% off for the holes of nine, which were mostly too light."}, "notes": ["A carrier's mass is the harmonic mean over directions.", "The distance to the next band is the least at one k-point, among the states within 0.1 eV of the edge.", "Coordinates of k are in the reciprocal axes of the conventional cell."], "caution": "The crystal's structure or ground state is in some doubt; see the notes after the results.", "structure": {"cell": {"a": 5.863, "b": 6.089, "c": 6.121, "alpha": 104.9, "beta": 90.38, "gamma": 108.14}, "sites": [["Sr", "1a", 0, 0, 0], ["As", "1a", 0.41, 0.8552, 0.4357], ["As", "1a", 0.7546, 0.4129, 0.2772], ["Se", "1a", -0.0083, 0.8576, 0.4705], ["Se", "1a", 0.3535, 0.4349, 0.3967], ["Se", "1a", 0.4632, 0.8897, 0.0637], ["Se", "1a", 0.8084, 0.4212, 0.905]], "relaxed_in": "r²SCAN+rVV10", "starting_structure": "a calculated one from the Alexandria database"}, "values": {"electron_mass_mₑ": 0.35, "electron_masses_by_direction_mₑ": {"at 4° from a": 0.15, "at 3° from the normal to the ab plane": 0.79, "at 16° from the normal to the ac plane": 1.1}, "electron_density_of_states_mass_mₑ": 0.75, "effective_density_of_conduction_states_at_300_K_per_cm3": 1.6e+19, "conduction_bottom_at": "near k = (0.41, −0.19, 0.45)", "distance_to_the_next_conduction_band_eV": 0.49, "hole_mass_mₑ": 1.2, "hole_masses_by_direction_mₑ": {"at 15° from [110]": 0.55, "at 4° from [101]": 2.5, "at 16° from [1−1−1]": 5.0}, "hole_density_of_states_mass_mₑ": 3.2, "effective_density_of_valence_states_at_300_K_per_cm3": 1.4e+20, "valence_top_at": "near k = (0.12, 0.08, 0.44)", "distance_to_the_next_valence_band_eV": 0.51}, "ground_state": {"method": "r²SCAN+rVV10", "program": "dft", "energy_above_hull_meV_per_atom": 72, "magnetic_order": "none"}, "notes_on_the_results": {"notes": ["The remaining notes are on the crystal's structure and ground state.", "At its size, the gap in r²SCAN+rVV10 is typically 20 to 40% too narrow, by our tests, and can be under half the real one."]}, "run_times": {"this_property": ["r²SCAN+rVV10 single point with band energies, 5 runs (7 atoms, 48 k-points): from 13 s (bands at 251 k-points) to 21 s (bands at 285 k-points) on 16 vCPUs (AMD EPYC), summing to 81 s.", "r²SCAN+rVV10 single point with band energies (7 atoms, 48 k-points, bands at 2 k-points): 12 s on 4 vCPUs (AMD EPYC).", "BoltzTraP2, band interpolation and Boltzmann transport (7 atoms, 4 bands, 637 irreducible k-points): 14 s on 4 vCPUs (AMD EPYC).", "Together these used 23 vCPU-minutes."]}}